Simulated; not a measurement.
{"formula": "RbHPo", "space_group": "Amm2", "property": "optical response and colour of a metal", "method": {"name": "r²SCAN+rVV10", "program": "dft", "known_error": "In our tests on 21 metals, its reflectance near 633 nm missed the measured one by 4 percentage points in the median, but by 19 to 28 in copper, TiN and AuAl₂, and in an earlier test by 38 in VN."}, "notes": ["The spectrum is that of independent particles, without local fields or spin–orbit coupling. The free electrons' damping isn't calculated, but taken as 0.1 eV. The transitions between bands are smeared by 0.1 eV, and their lifetimes, which would smooth peaks and dips, are left out.", "The lowest plasmon is taken as the first energy at which ε₁ rises through zero with an ε₂ under 2, or under 5 if that zero is sharp. The strongest peak of energy loss can lie far higher.", "The remaining notes are on the crystal's structure and ground state.", "Rough estimates, from structures that learned potentials relaxed, put some other structures of this formula higher, and DFT didn't calculate them.", "Nearly all the compounds of Po from which the hull is built are copies of like elements' compounds, so a missing competing phase is likelier than usual."], "caution": "Some of these results are doubtful; see the notes after them.", "values": {"unscreened_plasma_energy_of_free_electrons_eV": 4.48, "least_unscreened_plasma_energy_over_polarisations_eV": 0.51, "polarisation_of_plasmon_and_onset": "along a", "lowest_plasmon_eV": 3.78, "interband_onset_eV": 3.34, "width_of_clear_window_above_plasmon_eV": 0.17, "reflectance_percent": {"450 nm": 39, "550 nm": 41, "633 nm": 40, "650 nm": 40}, "permittivity_at_633_nm": {"ε1": -1.2, "ε2": 0.31}, "interband_ε2": {"0.5 eV": 0.0, "0.75 eV": 0.01, "1 eV": 0.09, "1.25 eV": 0.1, "1.5 eV": 0.07, "2 eV": 0.04, "3 eV": 0.26, "5 eV": 6.1}, "plasmonic_quality_−ε1/ε2_at_633_nm": 3.9, "colour_CIELAB": {"L*": 70, "a*": -1, "b*": 2, "C*": 2}, "sunlight_absorbed_by_an_opaque_piece_percent": 61, "daylight_through_a_10_nm_film_percent": 76, "width_of_hyperbolic_range_eV": 3.35, "absorption_of_a_small_sphere_in_water_um2_per_um3": {"400 to 700 nm": 33, "700 to 1350 nm": 0.29}, "mean_interband_ε2_from_800_to_2500_nm": 0.06}, "structure": {"cell": {"a": 6.46, "b": 6.028, "c": 10.148}, "sites": [["Rb", "2a", 0, 0, 0], ["Rb", "2b", 0.5, 0, 0.3244], ["H", "4d", 0, 0.0625, 0.3002], ["Po", "4c", 0.2498, 0, 0.6619]], "relaxed_in": "r²SCAN+rVV10", "starting_structure": "a guess, made by putting other elements into another crystal's structure, with its cell estimated from like compounds, by learned potentials and a fit to DFT's volumes"}, "ground_state": {"method": "r²SCAN+rVV10", "program": "dft", "energy_above_hull_meV_per_atom": 16, "magnetic_order": "none"}, "notes_on_the_results": {"notes": ["A reflectance is a flat surface's at normal incidence, and the colour is that of its mirror reflection in daylight. They and ε are means over polarisations. The film is free-standing, and the sunlight is AM1.5G. The sphere is far smaller than the wavelength, and a value for a range is a mean over photon energy.", "The crystal is so anisotropic that the film is calculated from the whole tensor of ε, and not from its mean. The film's value is the daylight that passes through flat grains which are much wider than the wavelength, averaged over all their orientations, for unpolarised light that falls face on. A single crystal 10 nm thick would pass 52 to 96%, depending on its orientation. A film whose grains are far smaller than its thickness would pass 65%, by Bruggeman's effective medium. We haven't tested either model of the grains against a measured film, and grains of a size between them can give a value outside both.", "The free electrons' plasma energy is 4.48 eV (7.7 along a, 0.5 along b and 0.6 along c). The plasmon is given for light polarised along a, where the crystal conducts best. With the transitions between bands, the lowest plasmon lies at 3.78 eV, where that polarisation's ε₁ rises through zero and ε₂, with the free electrons' part, is 0.71. By axis, the lowest plasmons are: 3.78 eV along a, 0.23 eV along b and 0.27 eV along c.", "Up to 8 eV, the mean ε₂ of the transitions between bands has local peaks of 6.6 at 4.8 eV and 4.3 at 6.2 eV. For light polarised along a, the ε₂ of the transitions between bands first reaches 1 at 3.34 eV. It stays under 1 from the plasmon up to 3.95 eV, which is a clear window of 0.17 eV.", "At 633 nm, by axis, ε is −12 + 0.86i along a, 4.5 + 0.03i along b and 4.3 + 0.02i along c. Depending on the polarisation, it reflects 96% along a, 13% along b and 12% along c, a contrast of 84 points.", "Between 0.5 and 5 eV, a small sphere of it in water absorbs with its most prominent peak at 2.86 eV, where its cross-section for each volume is 136 μm² per μm³ and ε is −3.6 + 0.75i for the polarisation that absorbs most. The sphere's plasmon needs ε₁ near −3.5 and a small ε₂.", "From 0.3 eV, the lowest energy that is looked at, to 3.65 eV the crystal is hyperbolic: ε₁ is negative for one polarisation and positive for another, and in both larger in size than ε₂. The loss matters least at 2.20 eV, where ε is −9.0 + 0.60i along a, 4.6 + 0.03i along b and 4.4 + 0.02i along c. Its upper end is set by the negative ε₁, and just beyond it ε is −0.60 + 0.62i along a.", "Its free electrons move almost only along one direction. Such a metal often opens a gap by a Peierls distortion, which needs a larger cell or less symmetry than the relaxation allows."]}, "run_times": {"this_property": ["r²SCAN+rVV10 single point with independent-particle optics (6 atoms, 300 k-points, 54 empty bands, k·p interpolation between the k-points): 56 min on 4 vCPUs (Intel Xeon)."]}}